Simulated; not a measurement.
{"formula": "Tl2LaAcSe4", "space_group": "P2/m", "property": "electric field gradients and quadrupole couplings", "method": {"name": "r²SCAN+rVV10", "program": "dft", "known_error": "In our tests on 74 crystals, 83 quadrupole couplings of various elements lay typically 10% from the measured ones, and within 25% four times in five, though small ones can be far off."}, "notes": ["The gradients are for atoms at rest. Vzz is the tensor's principal value of largest size. A coupling is the size of eQVzz/h, for the isotope's tabulated quadrupole moment Q (Stone, IAEA, INDC(NDS)-0833, 2021). A site's number counts its element's sites in the structure's order.", "Spin–orbit coupling is left out, which can move the gradients at and beside Tl. In our tests it moved some heavy elements' by next to nothing, and Bi's in Bi₂Se₃ by over half.", "We haven't compared a gradient at Tl1, Tl2 and Ac with measurement, so the known error doesn't cover it.", "The remaining notes are on the crystal's structure and ground state.", "The gap in r²SCAN+rVV10 is typically 20 to 30% too narrow, by our tests."], "values": {"sites": {"Tl1": {"Vzz_1e21_V_per_m2": -3.9, "asymmetry": 0.07}, "Tl2": {"Vzz_1e21_V_per_m2": -3.56, "asymmetry": 0.02}, "La": {"Vzz_1e21_V_per_m2": 3.53, "asymmetry": 0.17, "Vzz_axis": "at 67° to its shortest bond (to Se)", "isotope": "139La", "quadrupole_coupling_size_MHz": 17.6, "highest_NQR_line_MHz": 3.76}, "Ac": {"Vzz_1e21_V_per_m2": 9.81, "asymmetry": 0.29}, "Se1": {"Vzz_1e21_V_per_m2": 1.89, "asymmetry": 0.71}, "Se2": {"Vzz_1e21_V_per_m2": 2.41, "asymmetry": 0.5}}}, "structure": {"cell": {"a": 7.734, "b": 4.464, "c": 8.015, "beta": 108.75}, "sites": [["Tl", "1a", 0, 0, 0], ["Tl", "1e", 0.5, 0.5, 0], ["La", "1f", 0, 0.5, 0.5], ["Ac", "1g", 0.5, 0, 0.5], ["Se", "2m", 0.232, 0, 0.7164], ["Se", "2n", 0.2529, 0.5, 0.28]], "relaxed_in": "r²SCAN+rVV10", "starting_structure": "a calculated one from the Alexandria database"}, "ground_state": {"method": "r²SCAN+rVV10", "program": "dft", "energy_above_hull_meV_per_atom": 18, "magnetic_order": "none"}, "run_times": {"this_property": ["r²SCAN+rVV10 single point with electric field gradients (8 atoms, 144 k-points): 48 s on 4 vCPUs (AMD EPYC)."]}}